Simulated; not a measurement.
{"formula": "Zn3(PO4)2", "space_group": "C2/c", "property": "Seebeck coefficient against doping and temperature", "of": {"carriers": "electrons"}, "method": {"name": "Boltzmann equation at a constant relaxation time, on HSE06's bands with spin–orbit coupling, as our own script fitted them to its levels and r²SCAN's", "program": "The DFT code and BoltzTraP2 26.3.1", "known_error": "In our only tests with gaps over 1 eV in r²SCAN, on three oxides and TiCoSb, whose gaps reach 2.2 eV, it fell short of all 14 measured coefficients, typically by a third. Our checks add no k-points between the lines that a note describes, so a value can occasionally be off by several times what they show, above all where many bands cross near an edge, as in a supercell."}, "notes": ["Each mass is that of one parabolic band with as many electrons and the same conductivity or Seebeck coefficient.", "The values without an axis are for grains of all orientations side by side. In so low a symmetry the axes are the conductivity's principal ones, which are found anew at each doping and temperature.", "While one sign of carrier conducts, the coefficient depends on how the relaxation time changes with energy, and not on its length. The second set of values has scattering in proportion to the density of states, which in doped crystals missed measurements by more, nearly always falling short, and sometimes had the wrong sign.", "The highest power factor is sought among the dopings of 10¹⁷ to 10²¹ per cm³ that give the coefficient the carriers' own sign, and leave the Fermi level within 0.5 eV of the gap.", "Doping only moves the Fermi level in the static crystal's bands, which is crude at 10²¹ per cm³. Phonon drag and polarons are left out, and whether the crystal can be so doped or so heated isn't calculated.", "The remaining notes are on the crystal's structure and ground state.", "The gap in r²SCAN is typically 20 to 30% too narrow, by our tests."], "caution": "Some of these results are doubtful; see the notes after them.", "values": {"net_doping_per_cm3": [1e+18, 1e+19, 1e+20, 1e+21], "seebeck_coefficient_microvolt_per_K": {"300 K": [-392, -203, -63, null], "600 K": [-483, -288, -116, null], "900 K": [-536, -339, -157, null]}, "seebeck_coefficient_with_scattering_by_density_of_states_microvolt_per_K": {"300 K": [-348, -163, -41, null], "600 K": [-436, -243, -82, null], "900 K": [-488, -292, -116, null]}, "seebeck_coefficient_by_axis_microvolt_per_K": {"best conducting": {"300 K": [-392, -203, -63, null], "600 K": [-482, -287, -116, null], "900 K": [-536, -339, -157, null]}, "second": {"300 K": [-393, -203, -63, null], "600 K": [-482, -287, -116, null], "900 K": [-536, -339, -157, null]}, "third": {"300 K": [-393, -203, -63, null], "600 K": [-483, -288, -117, null], "900 K": [-536, -340, -157, null]}}, "conductivity_over_relaxation_time_1e18_per_ohm_m_s": {"300 K": [0.061, 0.61, 5.9, null], "600 K": [0.06, 0.6, 5.8, null], "900 K": [0.058, 0.58, 5.7, null]}, "conductivity_over_relaxation_time_by_axis_1e18_per_ohm_m_s": {"best conducting": {"300 K": [0.063, 0.63, 6.1, null], "600 K": [0.062, 0.62, 6.0, null], "900 K": [0.061, 0.61, 5.9, null]}, "second": {"300 K": [0.062, 0.61, 5.9, null], "600 K": [0.06, 0.6, 5.8, null], "900 K": [0.059, 0.59, 5.8, null]}, "third": {"300 K": [0.058, 0.58, 5.6, null], "600 K": [0.057, 0.57, 5.5, null], "900 K": [0.056, 0.56, 5.5, null]}}, "fermi_level_above_the_conduction_band_bottom_eV": {"300 K": [-0.05, 0.02, 0.17, null], "600 K": [-0.16, -0.03, 0.15, null], "900 K": [-0.29, -0.1, 0.13, null]}, "conductivity_mass_in_electron_masses": {"300 K": [0.46, 0.46, 0.48, null], "600 K": [0.47, 0.47, 0.49, null], "900 K": [0.48, 0.48, 0.49, null]}, "seebeck_mass_in_electron_masses": {"300 K": [0.46, 0.46, 0.46, null], "600 K": [0.46, 0.46, 0.47, null], "900 K": [0.46, 0.46, 0.47, null]}, "highest_power_factor_over_relaxation_time_1e10_W_per_m_K2_s": {"300 K": 2.8, "600 K": 7.9, "900 K": 14}, "doping_at_that_power_factor_per_cm3": {"300 K": 3e+19, "600 K": 8e+19, "900 K": 1e+20}, "seebeck_coefficient_at_that_power_factor_microvolt_per_K": {"300 K": -132, "600 K": -131, "900 K": -136}, "gap_of_these_bands_eV": 5.57}, "structure": {"cell": {"a": 8.192, "b": 5.647, "c": 14.971, "beta": 105.07}, "sites": [["Zn", "4e", 0, 0.2479, 0.25], ["Zn", "8f", 0.2323, 0.4456, 0.9323], ["P", "8f", 0.1597, 0.4296, 0.6286], ["O", "8f", 0.0074, 0.4702, 0.3542], ["O", "8f", 0.1191, 0.1942, 0.5779], ["O", "8f", 0.209, 0.0813, 0.2789], ["O", "8f", 0.2173, 0.3931, 0.0629]], "relaxed_in": "r²SCAN", "starting_structure": "a measured one from the Crystallography Open Database"}, "ground_state": {"method": "r²SCAN", "program": "dft", "energy_above_hull_meV_per_atom": 0, "magnetic_order": "none"}, "notes_on_the_results": {"notes": ["The bands are r²SCAN's, corrected by a fit to HSE06's own levels at 36 k-points. Near the edges the fit misses a point that is left out of it by about 3 meV, on average.", "The bands have a gap of 5.57 eV, against a gap of 4.21 eV in r²SCAN with spin–orbit coupling.", "The sums count the calculated bands' states within 1.2 eV of the band edges, with BoltzTraP2's limit on the Fermi function's argument (fd._FD_XMAX) set to 60. For the second set, our script finds the mean squared velocity at each energy in bins of 0.005 meV, on up to eight randomly shifted k-meshes.", "BoltzTraP2 interpolated the bands from 771 k-points that symmetry leaves distinct, and misses further points near the edges by about 1 meV. The crystal's lattice planes lie up to 14.5 Å apart, so each k-point near a band edge was put on a line of 16 across the zone, at right angles to those planes. As a check, the sums were repeated with lines of half as many, and with a Fourier series that is smoother from one line to the next, each time with other random shifts. That changes the given tables of Seebeck coefficients and conductivities by 3% or less, with a coefficient's size taken as at least 86 μV/K and at most 500.", "A null Seebeck coefficient at one doping is where the Fermi level would lie over 0.5 eV beyond the gap, which wasn't calculated."]}, "run_times": {"this_property": ["r²SCAN+SOC single point with band energies, 13 runs (26 atoms, 32 k-points): from 22 s (bands at 8 k-points) to 6.4 min (bands at 77 k-points) on 16 vCPUs, summing to 31 min.", "Gaussian-process model of a hybrid's correction to the bands, 3 runs: 2 to 3 s each on 4 vCPUs (AMD EPYC), summing to 7 s.", "HSE06+SOC single point with band energies, 4 runs (26 atoms, 15 k-points, light settings): from 95 s (bands at 9 k-points) to 2.0 min (bands at 6 k-points) on 32 vCPUs (AMD EPYC), summing to 7.4 min.", "BoltzTraP2, band interpolation and Boltzmann transport, 3 runs (26 atoms, 15 bands): from 26 s (391 irreducible k-points) to 43 s (771 irreducible k-points) on 4 vCPUs (AMD EPYC), summing to 1.8 min.", "Together these used 12 vCPU-hours."]}}